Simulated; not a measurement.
{"material": "Two layers of ZrSe₂, antiparallel, at +2% biaxial strain", "series": ["Two layers of ZrSe₂, antiparallel: the biaxial strain changes"], "method": "Plane-wave PAW DFT in VASP, with static nuclei and a dipole correction, for a free-standing stack. It's relaxed in r²SCAN+rVV10 at 380 eV and 12×12 k-points, and again in each of rev-vdW-DF2, optB86b-vdW and LDA, on that method's own lattice. The lattice is the lone layer's, with the stated strain (positive is tensile). HSE06-D3(BJ) gives single points on the r²SCAN+rVV10 structures, at 350 eV and 9×9 k-points. Levels are generalised Kohn–Sham ones, on the mesh and the lines of symmetry, or for HSE06 on its mesh and at the main method's edges and valleys. Spin–orbit coupling is left out unless it's named, and starts with spin were tried in r²SCAN+rVV10. Each layer's type of structure is assumed, and it may never have been made in that form. The whole upper layer is shifted along the cell's long diagonal, and at each shift only its mean place in the plane is held. Each stacking keeps its symmetry, which in the hollows is threefold. Barriers and stresses are read from a Fourier series through those energies and slopes. Real bilayers switch by moving their walls, so the barrier gives no coercive field. The FFT grids are set by hand, so that compared runs share them, and VASP warns wherever one is under its accurate size.", "definitions": "In the eclipsed stacking the facing anions lie over each other, and the hollow ones are a third and two thirds of the cell's long diagonal from it. A stacking's letters are its planes' sites from the bottom, with capitals for the anions and a space between layers. Two layers are parallel if the sites run the same way from the first plane of each to its second. The binding energy is against the layers alone on the same lattice, per area of one interface, and a spacing is between the facing planes of atoms. The potential's step is the electrostatic potential in the vacuum above less that below, and so is positive where the dipole points up. An electron's vacuum level is that much higher below than above. The polarisation is the dipole per area, which is ε₀ times the step. The moved electrons are those that cross the middle of a gap as the layers are put together.", "known_errors": ["Against measurements, r²SCAN+rVV10's mean absolute error, as a share of their mean, is 16% for the steps of BN's and four dichalcogenides' parallel stacks of 2 to 6 layers (chiefly Wang et al., arXiv:2108.07659, and Cao et al., arXiv:2407.20303; 14 values, mostly too low; 18% in changes between like cases, with 13 of 16 the right way; mark met); 2.8% for a BN bilayer's steps up to 1.7 GPa (arXiv:2609.30491; 5 values, mostly too high; 13% in changes between like cases, with 10 of 10 the right way; mark met); 6% for the splittings at K between the layers of WSe₂ (2 values; 36% in changes between like cases, with 1 of 1 the right way; mark met); 7% for bilayers' shear modes (10 values, mostly too low; 29% in changes between like cases, with 4 of 4 the right way; mark met); 6% for their breathing modes (7 values, mostly too low; 48% in changes between like cases, with 5 of 5 the right way; mark met); 51% for a shear wall's width in WS₂ (Weston et al., arXiv:1911.12664, who don't define it; 1 value, too high; mark missed); 0.3% for hexagonal layers' lattice constants, against their bulk crystals' (11 values, mostly too high; 2.2% in changes between like cases, with 53 of 53 the right way; mark met); 1.6% for the distances between layers' middles, against their bulk crystals' (13 values, mostly too high; 3.4% in changes between like cases, with 67 of 67 the right way; mark met). The marks are our own, and were set beforehand.", "Barriers and binding energies weren't checked against measurements. In an early sample of these bilayers, the bridge's energy differs from the RPA's by 6% (40 cases, and 30% at worst) in r²SCAN+rVV10, and by 77% (40 cases, mostly above, and 124% at worst) in HSE06-D3(BJ). Neither the RPA nor HSE06-D3(BJ) has its own spacings, on which that energy depends steeply.", "The LDA has no long-range dispersion. Its binding energies in an early sample of bilayers differ from r²SCAN+rVV10's by 34% (144 cases, mostly below, and 50% at worst).", "In an early sample, Quantum ESPRESSO differs from VASP by 7% (47 cases, mostly below, and at worst −9.9 against +1.9 mV) in the step, and 11% (56 cases, mostly below, and 18% at worst) in the bridge's energy. Each such percentage is the sum of the differences' sizes over the sum of the values'. A later case can differ by more than the sample's worst.", "A Janus layer's own step differs between the codes through Quantum ESPRESSO's potentials, which were made for PBE. In one MoSSe layer its step is 11% under VASP's with PseudoDojo's and 5% over with SG15's, while harder potentials move VASP's by under 2%.", "Band edges and gaps weren't checked against measurements. These methods' gaps, HSE06's included, are usually under a free layer's quasiparticle gap."], "layers_from_the_bottom": [{"layer": "ZrSe₂", "structure": "octahedral (T)", "r²SCAN+rVV10": {"own_lattice_constant_A": 3.791, "strain_percent": 2.0, "size_of_its_own_step_V": 0.0}}], "symmetry": "The two hollow stackings are each other's mirror images, with the same energy and opposite dipoles. So only the first is listed, and the bridge and the eclipsed stacking have no vertical dipole.", "lattice_constant_A": {"r²SCAN+rVV10": 3.867, "rev-vdW-DF2": 3.844, "optB86b-vdW": 3.838, "LDA": 3.783}, "binding_energy_in_the_lower_hollow_meV_per_A2": {"r²SCAN+rVV10": 15.74, "LDA": 11.68}, "stackings": {"first hollow": {"sites": "AbC AcB", "spacing_A": {"r²SCAN+rVV10": 3.163, "rev-vdW-DF2": 3.071, "optB86b-vdW": 3.076, "LDA": 2.933}, "potential's_step_mV": {"r²SCAN+rVV10": 48.1, "rev-vdW-DF2": 70.1, "optB86b-vdW": 69.7, "LDA": 95.0, "HSE06-D3(BJ)": 39.8}, "upward_force_left_on_the_upper_layer_eV_per_A_per_cell": {"HSE06-D3(BJ)": -0.128}, "electrons_moved_up_1e12_per_cm2": {"r²SCAN+rVV10": [-1.13]}, "rise_of_the_mean_potential_at_the_atoms_between_the_layers_mV": {"r²SCAN+rVV10": 39.8, "rev-vdW-DF2": 59.2, "rev-vdW-DF2 with spin–orbit coupling": 58.8, "optB86b-vdW": 59.1, "LDA": 78.1, "HSE06": 32.4}, "shear_mode_of_rigid_layers_per_cm": {"r²SCAN+rVV10": 13.4, "optB86b-vdW": 13.5, "LDA": 13.4}, "breathing_mode_of_rigid_layers_per_cm": {"r²SCAN+rVV10": 30.7, "rev-vdW-DF2": 31.8, "optB86b-vdW": 31.6, "LDA": 34.2}, "gap_eV": {"r²SCAN+rVV10": 1.006, "rev-vdW-DF2": 0.56, "rev-vdW-DF2 with spin–orbit coupling": 0.405, "optB86b-vdW": 0.556, "LDA": 0.394, "HSE06": 1.387}, "valence_and_conduction_edges_against_the_vacuum_above_eV": {"r²SCAN+rVV10": [-6.109, -5.103], "rev-vdW-DF2": [-5.843, -5.283], "rev-vdW-DF2 with spin–orbit coupling": [-5.684, -5.278], "optB86b-vdW": [-5.801, -5.244], "LDA": [-5.748, -5.354], "HSE06": [-6.318, -4.931]}, "their_places": {"r²SCAN+rVV10": ["Γ, with 71% and 29% on the layers from the bottom", "M, with 6% and 94% on the layers from the bottom"], "rev-vdW-DF2 with spin–orbit coupling": ["Γ, with 75% and 25% on the layers from the bottom", "M, with 4% and 96% on the layers from the bottom"], "HSE06": ["Γ, with 67% and 33% on the layers from the bottom", "M, with 13% and 87% on the layers from the bottom"]}}, "bridge": {"sites": "midway between the hollows", "energy_over_the_first_hollow_meV_per_cell": {"r²SCAN+rVV10": 13.54, "LDA": 12.37, "HSE06-D3(BJ)": 23.73}, "spacing_A": {"r²SCAN+rVV10": 3.261, "LDA": 3.019}, "upward_force_left_on_the_upper_layer_eV_per_A_per_cell": {"HSE06-D3(BJ)": -0.125}}, "eclipsed": {"sites": "AbC CbA", "energy_over_the_first_hollow_meV_per_cell": {"r²SCAN+rVV10": 69.83, "LDA": 56.41, "HSE06-D3(BJ)": 117.86}, "spacing_A": {"r²SCAN+rVV10": 3.71, "rev-vdW-DF2": 3.579, "optB86b-vdW": 3.584, "LDA": 3.434}, "upward_force_left_on_the_upper_layer_eV_per_A_per_cell": {"HSE06-D3(BJ)": -0.108}}}, "sliding_between_the_hollows": {"change_in_the_step_from_the_first_to_the_second_mV": {"r²SCAN+rVV10": -96.3, "rev-vdW-DF2": -140.2, "optB86b-vdW": -139.4, "LDA": -190.0, "HSE06-D3(BJ)": -79.7}, "half_the_change_in_polarisation_pC_per_m": {"r²SCAN+rVV10": 0.426, "rev-vdW-DF2": 0.621, "optB86b-vdW": 0.617, "LDA": 0.841, "HSE06-D3(BJ)": 0.353}, "methods_agree_on_that_change's_sign": "yes", "barrier_from_the_lower_hollow_meV_per_cell": {"r²SCAN+rVV10": 13.54, "LDA": 12.37}, "barrier_from_the_lower_hollow_meV_per_A2": {"r²SCAN+rVV10": 1.046, "LDA": 0.998}, "largest_shear_stress_out_of_the_lower_hollow_MPa": {"r²SCAN+rVV10": 236.0, "LDA": 232.0}}, "lone_wall_between_opposite_domains": {"model": "These are worked out from each method's sliding curve and the layer's stiffness, by the continuum Frenkel–Kontorova model of two flat sheets that share the strain, and not from a cell with a wall in it. A shear wall runs along the slip, and a tensile one across it. The width is the slip over its steepest gradient.", "layer's_C11_and_C12_N_per_m": {"r²SCAN+rVV10": [63.9, 9.6], "rev-vdW-DF2": [59.4, 8.8], "optB86b-vdW": [60.0, 9.2], "LDA": [62.2, 9.4]}, "shear_wall's_energy_eV_per_nm": {"r²SCAN+rVV10": 0.628, "optB86b-vdW": 0.607, "LDA": 0.594}, "shear_wall's_width_nm": {"r²SCAN+rVV10": 4.49, "optB86b-vdW": 4.28, "LDA": 4.44}, "tensile_wall's_energy_eV_per_nm": {"r²SCAN+rVV10": 0.964, "optB86b-vdW": 0.932, "LDA": 0.912}, "tensile_wall's_width_nm": {"r²SCAN+rVV10": 6.89, "optB86b-vdW": 6.57, "LDA": 6.81}}, "r²SCAN+rVV10_along_the_long_diagonal": {"shift_from_the_eclipsed_stacking_A": [0.0, 1.116, 2.233, 2.791, 3.349], "energy_meV_per_cell": [69.83, 42.3, 0.0, 7.72, 13.54], "spacing_A": [3.71, 3.464, 3.163, 3.216, 3.261], "potential's_step_mV": [0.0, 11.9, 48.1, 33.6, 0.0]}, "r²SCAN+rVV10_structure_in_the_first_hollow": {"cell_A": [[3.3491, -1.9336, 0.0], [3.3491, 1.9336, 0.0], [0.0, 0.0, 24.0]], "fractional_positions": {"Se": "0.0000 0.0000 0.3062; 0.6667 0.6667 0.4341; 0.0000 0.0000 0.5659; 0.3333 0.3333 0.6937", "Zr": "0.3333 0.3333 0.3702; 0.6667 0.6667 0.6299"}}, "run_times": ["r²SCAN+rVV10 relaxation in VASP, 8 runs (3 to 6 atoms): 52 to 235 s each on 8 vCPUs (AMD EPYC, Intel Xeon).", "r²SCAN+rVV10 relaxation in VASP, 4 runs (6 atoms): 215 to 497 s each on 16 vCPUs (AMD EPYC).", "r²SCAN+rVV10 single point and bands in VASP (6 atoms): 158 s on 16 vCPUs (AMD EPYC).", "r²SCAN+rVV10 single points in VASP (6 atoms): 492 s on 8 vCPUs (AMD EPYC).", "rev-vdW-DF2 relaxation in VASP, 10 runs (3 to 6 atoms): 27 to 379 s each on 8 vCPUs (AMD EPYC, Intel Xeon).", "rev-vdW-DF2 single point and bands in VASP (6 atoms): 111 s on 8 vCPUs (AMD EPYC).", "rev-vdW-DF2 single point and bands with spin–orbit coupling in VASP (6 atoms): 289 s on 16 vCPUs (AMD EPYC).", "rev-vdW-DF2 single points in VASP (6 atoms): 239 s on 8 vCPUs (AMD EPYC).", "optB86b-vdW relaxation in VASP, 10 runs (3 to 6 atoms): 28 to 501 s each on 8 vCPUs (AMD EPYC, Intel Xeon).", "optB86b-vdW single point and bands in VASP (6 atoms): 72 s on 8 vCPUs (AMD EPYC).", "optB86b-vdW single points in VASP (6 atoms): 170 s on 8 vCPUs (Intel Xeon).", "LDA relaxation in VASP, 10 runs (3 to 6 atoms): 21 to 505 s each on 8 vCPUs (AMD EPYC, Intel Xeon).", "LDA single point and bands in VASP (6 atoms): 134 s on 8 vCPUs (AMD EPYC).", "LDA single points in VASP (6 atoms): 262 s on 8 vCPUs (AMD EPYC).", "HSE06-D3(BJ) single point in VASP, 3 runs (6 atoms): 524 to 1,328 s each on 32 vCPUs (AMD EPYC).", "r²SCAN+rVV10 single points with spin in VASP (6 atoms): 468 s on 8 vCPUs (Intel Xeon).", "r²SCAN+rVV10 single points of the layers, together and alone, in VASP (6 atoms): 263 s on 8 vCPUs (AMD EPYC)."]}